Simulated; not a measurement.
{"formula": "Ti4C3O", "space_group": "Cmmm", "property": "phonon-limited electrical resistivity", "method": {"name": "Harmonic phonons and their coupling to the electrons by linear response in r²SCAN, without spin–orbit coupling, and then the Boltzmann equation, whose result our own script scales to the converged plasma energy", "program": "dft", "known_error": "In our tests it gave 0.35 to 1.6 times the measured resistivities of 37 compounds, and typically 0.85 times."}, "notes": ["The mesh of phonons stands for a supercell 12 Å wide. The electrons' smearing of 0.4 eV, with which the phonons were calculated, can hide a weak charge-density wave. For the sums over the Fermi surface, the phonons and their coupling were interpolated onto a much denser mesh.", "The resistivity that is given without an axis is the inverse of the conductivity's mean over directions, the mean free path is a mean too, and the plasma energy a root mean square.", "In our tests on 20 superconductors, λ in r²SCAN was typically 1.5 times the value inferred from experiment."], "structure": {"cell": {"a": 6.119, "b": 8.616, "c": 3.04}, "sites": [["Ti", "4g", 0.2623, 0, 0], ["Ti", "4j", 0, 0.2527, 0.5], ["C", "2c", 0.5, 0, 0.5], ["C", "4e", 0.25, 0.25, 0], ["O", "2d", 0, 0, 0.5]], "relaxed_in": "r²SCAN", "starting_structure": "a calculated one from the Alexandria database"}, "values": {"resistivity_300K_microohm_cm": 16, "resistivity_by_axis_300K_microohm_cm": {"a": 19, "b": 15, "c": 15}, "resistivity_rise_300K_percent_per_K": 0.5, "resistivity_77K_microohm_cm": 0.75, "resistivity_of_8nm_wire_along_best_of_three_axes_300K_microohm_cm": 22, "current_weighted_mean_free_path_300K_nm": 7.9, "drude_lifetime_300K_fs": 13, "electronic_thermal_conductivity_by_wiedemann_franz_300K_W_per_m_K": 45, "plasma_energy_eV": 4.9, "plasma_energy_by_axis_eV": {"a": 4.3, "b": 5.2, "c": 5.1}, "root_mean_square_fermi_speed_1e6_m_per_s": 0.56, "states_of_both_spins_at_fermi_level_per_eV_per_atom": 0.3, "electron_phonon_coupling_lambda": 0.37, "transport_electron_phonon_coupling": 0.45, "phonon_energy_below_which_half_of_the_transport_coupling_lies_meV": 42, "phonon_energy_below_which_half_of_the_resistivity_at_77K_lies_meV": 27}, "ground_state": {"method": "r²SCAN", "program": "dft", "energy_above_hull_meV_per_atom": 6, "magnetic_order": "none"}, "notes_on_the_results": {"notes": ["In μΩ cm, the resistivity is 1207 times the transport coupling, λ_tr, over the square of the plasma energy in eV, times 0.75 for how fully 300 K excites the phonons, and times 0.95 for the rest: the current favours the states that scatter least, and the bands change within kT of the Fermi level. The rise with temperature and the value at 77 K are by Ziman's formula, which at 77 K lay 10 to 80% above the full Boltzmann equation in our tests.", "The wire is a square one along b, the best of three directions at right angles, whose walls scatter every electron diffusely. Wires in other directions may differ: in our two tests on cubic metals, they gave up to 7% more in NiAl, and about twice as much in ReO₃.", "The mean free path isn't scaled to the converged plasma energy, and its convergence with the mesh for the Fermi surface wasn't checked. With an eighth of the points on the mesh for the Fermi surface, the resistivity comes out 1% lower, and changes by up to 2% along single directions, and the wire's differs by 1%. The full mesh's density of states is within 3% of the converged one. The phonons' own mesh wasn't refined."]}, "run_times": {"this_property": ["r²SCAN single point, 2 runs (8 atoms): 3 s (120 k-points) and 8 s (1,024 k-points) on 4 vCPUs (AMD EPYC).", "r²SCAN relaxation (8 atoms, 432 k-points, 4 steps): 5 s on 16 vCPUs (AMD EPYC).", "r²SCAN DFPT electron–phonon coupling with its ground state, Boltzmann resistivity and Eliashberg equations (8 atoms, 432 k-points, 16-point q-mesh, 5,488-point fine k- and q-mesh): 15 min on 60 vCPUs (Intel Xeon).", "Together these used 15 vCPU-hours."]}}